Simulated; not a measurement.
{"formula": "CrNiIr6", "space_group": "P4/mmm", "property": "Bader charges", "method": {"name": "r²SCAN, with Bader's analysis of the density", "program": "our DFT code", "known_error": "In our tests on over 100 crystals, our DFT code's and VASP's mean charges of an element differed by 0.01 e in the median, and by about 0.3 e at most, in perchlorates, where our DFT code's match a calculation with all the electrons."}, "notes": ["A Bader charge is not an oxidation state: in a salt it's usually smaller, and in an alloy it also counts how the atoms share the space.", "Our own script averages the atoms' charges, and gives any maximum of the density on a bond between two like atoms of a non-metal or metalloid to those atoms.", "Electrons between the atoms, as in an electride, count as an atom's unless the density has a maximum there.", "The values leave out spin–orbit coupling.", "The remaining notes are on the crystal's structure and ground state.", "r²SCAN puts the magnetic metals Cr, Fe and Co too low in energy beside many of their compounds, so one that has been made can seem unstable, most of all where that element is among its competing phases.", "r²SCAN can give a metal moments that are too large, or that the real one lacks, and can choose the wrong order."], "values": {"mean_charges_e": {"Cr": 1.15, "Ni": 0.42, "Ir": -0.26}, "mean_basin_volumes_Å3": {"Cr": 8.7, "Ni": 9.5, "Ir": 15.2}}, "structure": {"cell": {"a": 5.368, "c": 3.787}, "sites": [["Cr", "1a", 0, 0, 0], ["Ni", "1c", 0.5, 0.5, 0], ["Ir", "2f", 0, 0.5, 0], ["Ir", "4k", 0.2506, 0.2506, 0.5]], "relaxed_in": "r²SCAN", "starting_structure": "a calculated one from the Alexandria database"}, "ground_state": {"method": "r²SCAN", "program": "our DFT code", "energy_above_hull_meV_per_atom": 40, "magnetic_order": "ferrimagnetic"}, "run_times": {"this_property": ["Our DFT code, r²SCAN single point with Bader charges (8 atoms, 784 k-points, spin-polarised): 84 s on 4 vCPUs (AMD EPYC)."]}}